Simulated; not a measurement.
{"formula": "CaPd2PtB", "space_group": "P4mm", "property": "Bader charges", "method": {"name": "r²SCAN, with Bader's analysis of the density", "program": "our DFT code", "known_error": "In our tests on over 100 crystals, our DFT code's and VASP's mean charges of an element differed by 0.01 e in the median, and by about 0.3 e at most, in perchlorates, where our DFT code's match a calculation with all the electrons."}, "notes": ["A Bader charge is not an oxidation state: in a salt it's usually smaller, and in an alloy it also counts how the atoms share the space.", "Our own script averages the atoms' charges, and gives any maximum of the density on a bond between two like atoms of a non-metal or metalloid to those atoms.", "Electrons between the atoms, as in an electride, count as an atom's unless the density has a maximum there.", "The values leave out spin–orbit coupling."], "values": {"mean_charges_e": {"Ca": 1.42, "Pd": -0.34, "Pt": -0.96, "B": 0.22}, "mean_basin_volumes_Å3": {"Ca": 12.0, "Pd": 18.1, "Pt": 22.6, "B": 7.5}}, "structure": {"cell": {"a": 4.038, "c": 4.801}, "sites": [["Ca", "1a", 0, 0, 0], ["Pd", "2c", 0.5, 0, 0.4893], ["Pt", "1b", 0.5, 0.5, 0.8955], ["B", "1b", 0.5, 0.5, 0.3133]], "relaxed_in": "r²SCAN", "starting_structure": "a calculated one, made by putting other elements into a structure from the Materials Project or the Crystallography Open Database and relaxing it with the learned potential PET-OMat"}, "ground_state": {"method": "r²SCAN", "program": "our DFT code", "energy_above_hull_meV_per_atom": 37, "magnetic_order": "none"}, "run_times": {"this_property": ["Our DFT code, r²SCAN single point with Bader charges (5 atoms, 1,134 k-points): 19 s on 4 vCPUs (AMD EPYC)."]}}